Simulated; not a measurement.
{"formula": "Ba5Cd2Sb5F", "space_group": "Cmcm", "property": "Mössbauer parameters", "of": {"nucleus": "121Sb"}, "method": {"name": "r²SCAN+rVV10", "program": "dft", "known_error": "In our tests its isomer shifts missed 16 measured ones by 0.5 mm/s on average, and its quadrupole couplings missed 83 measured ones of various elements, three of them Sb's, by 10% in the median."}, "notes": ["The parameters are for atoms at rest. Velocities are for the γ ray of 37.13 keV. The coupling is eQVzz, for the ground level's tabulated quadrupole moment Q of −543 mb (Stone, IAEA, INDC(NDS)-0833, 2021). A site's number counts its element's sites in the structure's order.", "The isomer shift is against InSb, from the density at the nucleus by a straight line that is fitted to the measured shifts of 16 sites. In our tests that line put InSb itself at +0.47 mm/s, and not at zero. How well it ranks similar crystals hasn't been tested.", "Spin–orbit coupling is left out, which can move the gradients at and beside Sb. In our tests it moved some heavy elements' by next to nothing, and Bi's in Bi₂Se₃ by over half."], "caution": "The crystal's structure or ground state is in some doubt; see the notes after the results.", "values": {"sites": {"Sb1": {"isomer_shift_mm_per_s": 0.88, "quadrupole_coupling_mm_per_s": 8.96, "Vzz_1e21_V_per_m2": -20.4, "asymmetry": 0.66, "Vzz_axis": "along a"}, "Sb2": {"isomer_shift_mm_per_s": 0.89, "quadrupole_coupling_mm_per_s": 10.09, "Vzz_1e21_V_per_m2": -23.0, "asymmetry": 0.4, "Vzz_axis": "at 88° to its shortest bond (to Cd)"}, "Sb3": {"isomer_shift_mm_per_s": 0.3, "quadrupole_coupling_mm_per_s": -16.83, "Vzz_1e21_V_per_m2": 38.4, "asymmetry": 0.62, "Vzz_axis": "towards a neighbouring Sb"}}, "mean_isomer_shift_mm_per_s": 0.65}, "structure": {"cell": {"a": 4.941, "b": 23.175, "c": 15.384}, "sites": [["Ba", "4a", 0, 0, 0], ["Ba", "4c", 0, 0.0958, 0.25], ["Ba", "4c", 0, 0.8989, 0.25], ["Ba", "8f", 0, 0.2755, 0.6184], ["Cd", "8f", 0, 0.3666, 0.0897], ["Sb", "4c", 0, 0.2917, 0.25], ["Sb", "8f", 0, 0.149, 0.0088], ["Sb", "8f", 0, 0.4906, 0.1584], ["F", "4c", 0, 0.6499, 0.25]], "relaxed_in": "r²SCAN+rVV10", "starting_structure": "a measured one from the Crystallography Open Database"}, "ground_state": {"method": "r²SCAN+rVV10", "program": "dft", "energy_above_hull_meV_per_atom": 0, "magnetic_order": "none"}, "notes_on_the_results": {"notes": ["By Löwdin's projections, Sb1's valence shell holds 1.57 s and 4.08 p electrons, of which the p orbital along the axis of Vzz holds 1.41 electrons, and the two across it 1.34 each on average; Sb2's valence shell holds 1.60 s and 4.16 p electrons, of which the p orbital along the axis of Vzz holds 1.47 electrons, and the two across it 1.35 each on average; Sb3's valence shell holds 1.58 s and 3.78 p electrons, of which the p orbital along the axis of Vzz holds 0.97 electrons, and the two across it 1.41 each on average. These counts move charge from anions to cations, so they compare only between sites with like neighbours, and to about 0.03 electron. In our tests such counts followed large changes of a gradient, but not always those of about 10%. In a few test crystals an s electron was worth about −19 mm/s of shift, and a p electron +1.", "The remaining notes are on the crystal's structure and ground state.", "The ground state's bands, in r²SCAN+rVV10, touch or overlap only slightly, and that functional can close a real gap."]}, "run_times": {"this_property": ["r²SCAN+rVV10 single point with electric field gradients, 2 runs (26 atoms): 32 s (81 k-points) and 50 s (144 k-points) on 16 vCPUs (AMD EPYC).", "r²SCAN+rVV10 single point (26 atoms, 120 k-points): 69 s on 16 vCPUs (AMD EPYC).", "Together these used 40 vCPU-minutes."]}}